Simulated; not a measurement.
{"formula": "AmIBr", "space_group": "Pnma", "property": "orbital make-up of the electronic states", "method": {"name": "r²SCAN+rVV10, with Löwdin's projections of the states", "program": "our DFT code", "known_error": "In our tests on 61 crystals, our DFT code and VASP agreed within 0.05 eV on a centre and 1 point on a share nine times in ten, but another choice of orbitals often changes a share by 10 to 60% of itself, and typically moves a centre by 0.1 eV, or by 0.3 for an early metal's d and 0.7 for a metal's p."}, "notes": ["Our DFT code projects the states on free atoms' orbitals, made orthogonal by Löwdin's method, and our own script averages over energy, so counts and shares are approximate.", "A shell's centre is the mean energy of the middle 80% of its filled states, over all its element's atoms, and its marks are the means around their 10% and 90% points. Its count includes its share of the bonds, so a formally empty shell has one too.", "Energies are from the valence-band top, and states are counted down to −12 eV, or −17 for Am 6d, I 5p and Br 4p. A shell may have gaps between its marks, so its centre is a mean and needn't be a level. Weight in a distant band can pull a mark far out, and the centre too.", "In reality the 5f states of Am are much changed by spin–orbit coupling and by correlation, which are left out, so their figures are only a rough guide.", "The shares of the highest filled and the lowest empty state are means over any states that are degenerate with them. Those within 0.3 eV can differ, since a flatter band nearby can outweigh that state.", "The rest of the states lies in shells that aren't named, such as most elements' outer s, or in no orbital, as between the atoms. Most metals' empty p shells aren't projected on, so their neighbours' counts and shares take in part of that weight.", "The d shell of Am is wide enough to take in part of the neighbours' states, so its weight in the filled states can be too high.", "These states are calculated without spin–orbit coupling, which would split Br 4p and I 5p.", "The remaining notes are on the crystal's structure and ground state.", "Nearly all the compounds of Am from which the hull is built are copies of like elements' compounds, so a missing competing phase is likelier than usual.", "In our tests against measurement, r²SCAN bound trivalent americium too weakly, by about 0.8 eV for each Am atom, and tetravalent by 0.4. So it can make americium divalent where it really isn't.", "r²SCAN puts the filled 5f levels of americium too high and the empty ones too low, so the real gap may be much wider than r²SCAN's, as it was by 1.5 to 2 eV in our tests of three dioxides.", "The ground state's two gaps alone don't show whether spin–orbit coupling has inverted the bands.", "With spin–orbit coupling a gap in r²SCAN+rVV10 is usually too narrow, unless the bands are inverted, so it needn't be nearer the real one than the gap without.", "r²SCAN+rVV10 can choose the wrong magnetic order, or give one to a crystal that really has none."], "values": {"filled_shells": {"Am 6d": {"electrons_per_atom": 1.4, "centre_eV": null, "lower_mark_eV": null, "upper_mark_eV": -2.7}, "Am 5f": {"electrons_per_atom": 7.0, "centre_eV": -0.2, "lower_mark_eV": -0.3, "upper_mark_eV": -0.1}, "I 5p": {"electrons_per_atom": 5.2, "centre_eV": -3.85, "lower_mark_eV": -5.5, "upper_mark_eV": -2.9}, "Br 4p": {"electrons_per_atom": 5.3, "centre_eV": -4.63, "lower_mark_eV": -5.8, "upper_mark_eV": -3.2}}, "shares_within_0.3_eV_of_the_valence_band_top_percent": {"Am 5f": 97, "Am 6d": 1, "I 5p": 1, "Br 4p": 1}, "shares_within_0.3_eV_of_the_conduction_band_bottom_percent": {"Am 6d": 68, "Am 5f": 9, "I 5p": 2, "Br 4p": 1, "the rest": 21}, "shares_of_the_highest_filled_state_percent": {"Am 5f": 92, "I 5p": 3, "Br 4p": 3, "Am 6d": 2}, "shares_of_the_lowest_empty_state_percent": {"Am 6d": 64, "Am 5f": 12, "I 5p": 1, "the rest": 22}, "other_spins_edge_below_the_valence_band_top_eV": 2.45, "other_spins_edge_above_the_conduction_band_bottom_eV": 0.49, "top_and_bottom_have_opposite_spins": false}, "structure": {"cell": {"a": 8.286, "b": 4.713, "c": 9.659}, "sites": [["Am", "4c", 0.2283, 0.25, 0.1304], ["I", "4c", 0.4723, 0.25, 0.8332], ["Br", "4c", 0.3562, 0.25, 0.436]], "relaxed_in": "r²SCAN+rVV10", "starting_structure": "a guess, made by putting other elements into another crystal's structure, with its cell estimated from like compounds, by learned potentials and a fit to DFT's volumes"}, "ground_state": {"method": "r²SCAN+rVV10", "program": "our DFT code", "energy_above_hull_meV_per_atom": 0, "magnetic_order": "ferromagnetic"}, "notes_on_the_results": {"notes": ["Part of Am 6d lies far down, among the s bands, which pull its lower mark down to −15.3 eV, and can pull its centre too, which comes out at −6.21 eV, so neither is given as a value."]}, "run_times": {"this_property": ["Our DFT code, r²SCAN+rVV10 single point with density of states (12 atoms, 72 k-points, 504-point k-mesh for the density of states, spin-polarised): 4.8 min on 16 vCPUs (Intel Xeon)."]}}